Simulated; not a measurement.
{"formula": "LaAgGeTe3", "space_group": "P2_1/m", "property": "infrared spectrum", "method": {"name": "r²SCAN+rVV10, from the harmonic vibrations at Γ and the Born charges, with the response to a field in r²SCAN", "program": "our DFT code", "known_error": "In our tests of r²SCAN on 200 measured infrared and Raman lines of 41 crystals, half of the frequencies were within 1.6% and nine in ten within 7%, soft ones worst, but no intensity was compared with a measurement."}, "notes": ["By symmetry, the optical modes are 12Ag + 6Bg, seen in Raman spectra alone; and 5Au + 10Bu, seen in infrared spectra alone.", "Only a few kinds of bond are examined in naming a mode's motion, so it may also stretch others.", "The lines are at their harmonic, transverse frequencies. Stability away from Γ wasn't calculated. Intensities are areas, averaged over directions and for a mole of the formula as it's written. A relative one has the largest as 100, and is null where symmetry forbids the line. Brackets give the direction of the field that is absorbed. Only the main shares of the kinetic energy are given.", "The values leave out spin–orbit coupling.", "The remaining notes are on the crystal's structure and ground state.", "r²SCAN+rVV10 puts Cu's and Ag's filled d levels too high, so such a compound's gap is typically 0.6 to 1.1 eV too narrow, and can close."], "caution": "Some of these results are doubtful; see the notes after them.", "values": {"infrared_active_lines": 15, "strongest_line_cm-1": 109, "its_intensity_km_per_mol": 427, "total_intensity_km_per_mol": 1963, "highest_polar_longitudinal_frequency_cm-1": 167, "lines": [{"frequency_cm-1": 33, "symmetry": "Bu (⊥ b)", "relative_intensity": 0, "raman_active": false, "kinetic_energy": "Te 48%, Ag 39%"}, {"frequency_cm-1": 44, "symmetry": "Ag", "relative_intensity": null, "raman_active": true, "kinetic_energy": "Te 41%, La 28%, Ge 24%"}, {"frequency_cm-1": 47, "symmetry": "Au (∥ b)", "relative_intensity": 1, "raman_active": false, "kinetic_energy": "Ag 46%, Te 39%"}, {"frequency_cm-1": 50, "symmetry": "Ag", "relative_intensity": null, "raman_active": true, "kinetic_energy": "Te 45%, La 32%"}, {"frequency_cm-1": 51, "symmetry": "Bg", "relative_intensity": null, "raman_active": true, "kinetic_energy": "Te 46%, La 36%, Ge 15%"}, {"frequency_cm-1": 62, "symmetry": "Au (∥ b)", "relative_intensity": 80, "raman_active": false, "kinetic_energy": "Ge 71%", "motion": "stretches Ge–Te"}, {"frequency_cm-1": 63, "symmetry": "Bg", "relative_intensity": null, "raman_active": true, "kinetic_energy": "Ge 75%, Te 16%", "motion": "stretches Ge–Te"}, {"frequency_cm-1": 63, "symmetry": "Bu (⊥ b)", "relative_intensity": 9, "raman_active": false, "kinetic_energy": "Te 52%, Ge 32%"}, {"frequency_cm-1": 66, "symmetry": "Ag", "relative_intensity": null, "raman_active": true, "kinetic_energy": "Te 48%, Ge 27%", "motion": "stretches Ge–Te"}, {"frequency_cm-1": 72, "symmetry": "Bu (⊥ b)", "relative_intensity": 12, "raman_active": false, "kinetic_energy": "Ag 42%, Te 41%"}, {"frequency_cm-1": 76, "symmetry": "Ag", "relative_intensity": null, "raman_active": true, "kinetic_energy": "Te 54%, Ag 32%"}, {"frequency_cm-1": 84, "symmetry": "Bg", "relative_intensity": null, "raman_active": true, "kinetic_energy": "Te 80%"}, {"frequency_cm-1": 91, "symmetry": "Au (∥ b)", "relative_intensity": 11, "raman_active": false, "kinetic_energy": "Te 55%, Ag 29%", "motion": "stretches Ag–Te"}, {"frequency_cm-1": 95, "symmetry": "Ag", "relative_intensity": null, "raman_active": true, "kinetic_energy": "Ag 67%, Te 24%"}, {"frequency_cm-1": 100, "symmetry": "Bu (⊥ b)", "relative_intensity": 85, "raman_active": false, "kinetic_energy": "Te 51%, La 31%", "motion": "stretches Ge–Te"}, {"frequency_cm-1": 100, "symmetry": "Au (∥ b)", "relative_intensity": 2, "raman_active": false, "kinetic_energy": "Te 91%"}, {"frequency_cm-1": 103, "symmetry": "Bg", "relative_intensity": null, "raman_active": true, "kinetic_energy": "Te 88%"}, {"frequency_cm-1": 103, "symmetry": "Ag", "relative_intensity": null, "raman_active": true, "kinetic_energy": "Te 57%, Ge 33%", "motion": "stretches Ge–Te"}, {"frequency_cm-1": 109, "symmetry": "Bu (⊥ b)", "relative_intensity": 35, "raman_active": false, "kinetic_energy": "Te 70%, Ag 20%", "motion": "stretches Ag–Te"}, {"frequency_cm-1": 109, "symmetry": "Au (∥ b)", "relative_intensity": 100, "raman_active": false, "kinetic_energy": "La 50%, Te 45%"}, {"frequency_cm-1": 109, "symmetry": "Bg", "relative_intensity": null, "raman_active": true, "kinetic_energy": "La 45%, Te 42%"}, {"frequency_cm-1": 109, "symmetry": "Bu (⊥ b)", "relative_intensity": 85, "raman_active": false, "kinetic_energy": "Te 44%, La 40%"}, {"frequency_cm-1": 111, "symmetry": "Ag", "relative_intensity": null, "raman_active": true, "kinetic_energy": "Te 81%", "motion": "stretches Ag–Te"}, {"frequency_cm-1": 116, "symmetry": "Ag", "relative_intensity": null, "raman_active": true, "kinetic_energy": "Te 62%, Ag 19%"}, {"frequency_cm-1": 121, "symmetry": "Ag", "relative_intensity": null, "raman_active": true, "kinetic_energy": "Te 58%, Ag 21%, La 15%", "motion": "stretches Ag–Te"}, {"frequency_cm-1": 124, "symmetry": "Bu (⊥ b)", "relative_intensity": 13, "raman_active": false, "kinetic_energy": "Te 74%, La 16%"}, {"frequency_cm-1": 128, "symmetry": "Bu (⊥ b)", "relative_intensity": 9, "raman_active": false, "kinetic_energy": "Ag 41%, Te 41%", "motion": "stretches Ag–Te"}, {"frequency_cm-1": 132, "symmetry": "Ag", "relative_intensity": null, "raman_active": true, "kinetic_energy": "Te 70%, La 24%"}, {"frequency_cm-1": 134, "symmetry": "Bg", "relative_intensity": null, "raman_active": true, "kinetic_energy": "Ag 67%, Te 28%", "motion": "stretches Ag–Te"}, {"frequency_cm-1": 137, "symmetry": "Bu (⊥ b)", "relative_intensity": 4, "raman_active": false, "kinetic_energy": "Te 43%, Ge 34%, La 19%", "motion": "stretches Ge–Te"}, {"frequency_cm-1": 141, "symmetry": "Ag", "relative_intensity": null, "raman_active": true, "kinetic_energy": "Te 36%, La 30%, Ag 21%"}, {"frequency_cm-1": 153, "symmetry": "Ag", "relative_intensity": null, "raman_active": true, "kinetic_energy": "Ge 70%, Te 22%", "motion": "stretches Ge–Te"}, {"frequency_cm-1": 153, "symmetry": "Bu (⊥ b)", "relative_intensity": 14, "raman_active": false, "kinetic_energy": "Ge 61%, Te 26%", "motion": "stretches Ge–Te"}]}, "structure": {"cell": {"a": 8.71, "b": 4.312, "c": 9.617, "beta": 103.24}, "sites": [["Ag", "2e", 0.0816, 0.25, 0.079], ["La", "2e", 0.1848, 0.25, 0.7436], ["Ge", "2e", 0.6651, 0.25, 0.6423], ["Te", "2e", 0.1004, 0.25, 0.3771], ["Te", "2e", 0.5694, 0.25, 0.344], ["Te", "2e", 0.7354, 0.25, 0.9932]], "relaxed_in": "r²SCAN+rVV10", "starting_structure": "a calculated one from the Alexandria database"}, "ground_state": {"method": "r²SCAN+rVV10", "program": "our DFT code", "energy_above_hull_meV_per_atom": 63, "magnetic_order": "none"}, "repeats": [{"of": "the infrared spectrum", "report": ["Where the record gives no value, any figure that this repeat has for it isn't a value either.", "The force constants were calculated again, by displacements in VASP with r²SCAN+rVV10, on the first calculation's structure, with no atom relaxed again. The highest mode lies at 154 cm⁻¹. The line at 109 cm⁻¹ moves to 109. The strengths rest on Born charges from finite fields in VASP with r²SCAN+rVV10. The strongest line, at 109 cm⁻¹ and of symmetry Au, has 427 km/mol for each formula unit. All the infrared modes together have 1942, or 11.05 km/mol for each Å³. The strongest has 22% of the whole spectrum's strength. The next, at 110 cm⁻¹, is 85% as strong as the strongest, so a small error could make them change places."]}], "notes_on_the_results": {"notes": ["The second strongest line, at 109 cm⁻¹, is 85% as strong as the strongest, so a small error could make them change places.", "The Born charges, as means over directions and each element's atoms, are 0.80 for Ag, 4.57 for La, 4.21 for Ge and −3.19 for Te. A line's dipole needn't follow from the mean Born charges, since their principal values run from 3.05 to 5.16 for Ge and from −4.11 to −1.63 for Te."]}, "run_times": {"this_property": ["Our DFT code, r²SCAN+rVV10 finite-difference Γ-point phonons with their ground state (12 atoms, 72 k-points): 3.9 min on 16 vCPUs (Intel Xeon).", "Our DFT code, r²SCAN DFPT permittivity and Born charges with their ground state (12 atoms, 72 k-points, further k-points of its own for the field's response): 97 s on 16 vCPUs (Intel Xeon).", "Together these used 87 vCPU-minutes."]}}